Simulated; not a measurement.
{"formula": "GaN", "crystal": "GaN", "space_group": "P6_3mc", "property": "how much a point defect lowers the lattice thermal conductivity", "of": {"defect": "O between the atoms", "charge": 0, "unpaired_electrons": 0, "masses_amu": {"O": 16.0}, "1e20_per_cm3_as_percent_of_the_atoms": 0.11}, "series": ["Defects between the atoms in GaN, at a charge of 0, as scatterers of heat", "O between the atoms in GaN, at each charge, as a scatterer of heat", "O between the atoms in different crystals, at a charge of 0, as a scatterer of heat"], "method": {"programs": "VASP 6.6.1 for the forces, phono3py 4.13 for three-phonon scattering and the Boltzmann equation, FourPhonon 1.3 for four-phonon scattering, and our own scripts for the sum over the three lowest branches, isotope scattering (by Tamura's formula), relaxations, force constants and T-matrix", "steps": ["The defect's spin and starting structure were taken from a separate search of ours in VASP, among several structures. By that search's energies in r²SCAN, set against HSE06's band edges, this is its stable charge for Fermi levels from 1.55 to 2.68 eV above the valence-band top, in a gap of 3.21 eV.", "It was relaxed in r²SCAN in supercells of 72 and 192 sites, and from r²SCAN's structure in HSE06 and in PBEsol in 72, each at that method's own lattice constants. Since one k-point can distort a defect in the small supercell, r²SCAN relaxed it there with 3 symmetric ones, and the force that one alone then leaves was taken out of the other two methods' relaxations. Its distances and stretching constants are given for the large supercell in r²SCAN, and for the small one in the other two.", "In each of those, force constants were calculated for the guest and its first neighbours, and for any far-moved or spin-bearing atoms and their neighbours, by moves of ±0.02 Å, with symmetry used for equivalent atoms. In r²SCAN's small supercell that was done for the nearest 16 atoms, out to about the second neighbours, and every method takes the outer ones' part from there. HSE06 and PBEsol take the change from the small supercell to the large one from r²SCAN. Further out, to about 9 Å, the change in the force constants comes from the defect's strain and the pure crystal's third-order constants.", "Each phonon's rate of scattering is the T-matrix's, which holds to all orders for one defect in an endless crystal (after Mingo and others, 2010). It's averaged over the defect's orientations, multiplied by the concentration, and added to the phonon's other rates. A rate that is given for a frequency is a weighted mean over the phonons within about 12% of it, each scaled to it as the fourth power (or within about 20% and as the square, for the pure crystal's). So near a sharp resonance it can be far from the rate at that very frequency. Mass and bonds interfere, so their separate parts don't add up to the whole. A resonance here is a frequency at which one scattering channel's phase shift rises through an odd multiple of π/2, where that channel scatters as strongly as it can. It may be sharp or very broad, and is counted only if the shift goes on by at least 0.1π before it falls back. The shifts are found with the crystal's spectrum smoothed over about 0.2% of its highest frequency, so a resonance that needs a sharper feature of that spectrum, such as a flat band's edge, isn't counted. In 200 tests on coarser grids of frequencies and wavevectors, 96% gave the same result within 3%. In the others the lowest resonance moved by up to 60%, or was found on only one grid.", "The pure crystal was relaxed in each method, at 0 K and with no thermal expansion. HSE06's was relaxed in r²SCAN with the hybrid's change in the forces and stress added, as found in a supercell of 72 atoms.", "Its harmonic force constants come from moving each atom by ±0.02 Å, in r²SCAN in a supercell of 192 atoms. HSE06's and PBEsol's are those, plus the method's own difference from r²SCAN in 72 atoms. Each supercell has one k-point, away from Γ, and a cutoff of 420 eV. The dipoles' long-range part has VASP's Born charges in PBEsol, and the electronic permittivity in r²SCAN from our DFT code. It's multiplied by 1.05 in HSE06 and 0.91 in PBEsol, as fitted to their distant force constants.", "Its third- and fourth-order constants were fitted to the forces in small, randomly shaken supercells, in r²SCAN and in PBEsol. HSE06 has no fit of its own. It takes r²SCAN's, with the third order multiplied by 0.99, the ratio of the two methods' cubic forces in one shaken supercell.", "The conductivity is the lattice's alone, with three-phonon, four-phonon and natural isotope scattering, and is a mean over directions unless one is named. Relaxation times were summed over a mesh of 10,935 wavevectors, except in the three lowest branches, which our own script summed over 6,000 distinct ones that crowd towards Γ. There the three- and four-phonon rates are interpolated, with the three-phonon ones near Γ calculated on meshes two and four times as fine. For longer waves than were calculated, both are taken to fall as the square of the frequency. What the full solution of the Boltzmann equation adds to the relaxation times' result was taken from a mesh of 2,025 wavevectors, and the tunnelling between branches was added."], "known_error": "This method missed our pass mark against measurements at 300 K. For 11 impurities that give few free carriers, r²SCAN's added thermal resistivity is typically off by a factor of 1.6, either way, where the mark was 1.5. The worst three are off by 2.5 to 3, and the conductivity itself typically by 22%. Of 21 pairs of their samples that differ clearly, 15 are in the right order. A twelfth impurity gave no result. No interstitial is in that check. The change in the force constants is cut off beyond the nearest atoms, in every method alike. Against r²SCAN's own forces for a frozen sound wave, on ten dopants, that put the bonds' part of the scattering off by about 10% in the middle of the acoustic band, and by a typical factor of 1.5 (2.7 at worst) at the lowest frequencies tested, either way. Against published calculations of 12 defects, r²SCAN's added resistivity is within 40% for nine. For three shallow dopants it's about two to four times smaller than theirs, which we haven't explained."}, "results": {"r²SCAN": {"mean_conductivity_at_300_K_W_per_m_K": {"pure": 236, "1e17 per cm³": 235, "1e18 per cm³": 228, "1e19 per cm³": 188, "1e20 per cm³": 95.5, "1e21 per cm³": 29.5}, "defects_per_cm3_that_lower_it_by": {"a tenth": 3.7e+18, "half": 5.9e+19}, "with_1e20_defects_per_cm3": {"fall_at_300_K_percent": 60, "added_thermal_resistivity_at_300_K_m_K_per_kW": 6.2, "conductivity_at_300_K_with_part_of_the_scattering_W_per_m_K": {"the change of the bonds alone, as if the guest had no mass": 102}, "other_conductivities_W_per_m_K": {"across c, at 300 K": {"pure": 234, "with_defects": 98.1}, "along c, at 300 K": {"pure": 241, "with_defects": 90.3}, "at 200 K": {"pure": 388, "with_defects": 123}, "at 400 K": {"pure": 169, "with_defects": 79.2}, "at 600 K": {"pure": 106, "with_defects": 59.5}, "with boundaries that limit free paths to 20 nm, at 300 K": {"pure": 21.3, "with_defects": 17.0}, "with boundaries that limit free paths to 100 nm, at 300 K": {"pure": 61.5, "with_defects": 37.2}, "with boundaries that limit free paths to 1000 nm, at 300 K": {"pure": 147, "with_defects": 62.4}}, "below_which_half_of_the_heat_is_carried_by_relaxation_times_at_300_K": {"frequency_THz": {"pure": 3.5}, "free_path_nm": {"pure": 350}}, "mean_scattering_rates_of_phonons_at_300_K_per_ns": {"1 THz": {"by_the_defects": 0.54, "by_their_bonds_alone": 0.53, "in_the_pure_crystal": 1.3}, "1.5 THz": {"by_the_defects": 3.8, "by_their_bonds_alone": 3.6, "in_the_pure_crystal": 2.2}, "2 THz": {"by_the_defects": 21, "by_their_bonds_alone": 18, "in_the_pure_crystal": 3.9}, "3 THz": {"by_the_defects": 130, "by_their_bonds_alone": 94, "in_the_pure_crystal": 12}, "4 THz": {"by_the_defects": 53, "by_their_bonds_alone": 57, "in_the_pure_crystal": 30}, "6 THz": {"by_the_defects": 44, "by_their_bonds_alone": 32, "in_the_pure_crystal": 27}}}, "lowest_resonance": {"frequency_THz": 2.9}, "the_guest's_neighbours": [{"to": "1 N", "distance_Å": 1.46, "stretching_constant_eV_per_Å2": 23.4}, {"to": "1 Ga", "distance_Å": 1.82, "stretching_constant_eV_per_Å2": 16.2}, {"to": "1 Ga", "distance_Å": 1.95, "stretching_constant_eV_per_Å2": 8.1}, {"to": "1 N", "distance_Å": 2.45, "stretching_constant_eV_per_Å2": 4.1}], "principal_stiffnesses_against_moving_that_atom_alone_eV_per_Å2": {"O": [2.0, 17.9, 40.9]}}, "HSE06": {"mean_conductivity_at_300_K_W_per_m_K": {"pure": 234, "1e17 per cm³": 233, "1e18 per cm³": 225, "1e19 per cm³": 183, "1e20 per cm³": 91.0, "1e21 per cm³": 27.6}, "defects_per_cm3_that_lower_it_by": {"a tenth": 3.1e+18, "half": 5.4e+19}, "with_1e20_defects_per_cm3": {"fall_at_300_K_percent": 61, "added_thermal_resistivity_at_300_K_m_K_per_kW": 6.7, "conductivity_at_300_K_with_part_of_the_scattering_W_per_m_K": {"the change of the bonds alone, as if the guest had no mass": 98.5}, "other_conductivities_W_per_m_K": {"across c, at 300 K": {"pure": 235, "with_defects": 94.4}, "along c, at 300 K": {"pure": 234, "with_defects": 84.1}, "at 200 K": {"pure": 390, "with_defects": 117}, "at 400 K": {"pure": 167, "with_defects": 75.7}, "at 600 K": {"pure": 104, "with_defects": 57.0}, "with boundaries that limit free paths to 20 nm, at 300 K": {"pure": 21.5, "with_defects": 17.1}, "with boundaries that limit free paths to 100 nm, at 300 K": {"pure": 60.9, "with_defects": 36.7}, "with boundaries that limit free paths to 1000 nm, at 300 K": {"pure": 144, "with_defects": 59.7}}, "below_which_half_of_the_heat_is_carried_by_relaxation_times_at_300_K": {"frequency_THz": {"pure": 3.4}, "free_path_nm": {"pure": 370}}, "mean_scattering_rates_of_phonons_at_300_K_per_ns": {"1 THz": {"by_the_defects": 0.8, "by_their_bonds_alone": 0.77, "in_the_pure_crystal": 1.2}, "1.5 THz": {"by_the_defects": 6.1, "by_their_bonds_alone": 5.7, "in_the_pure_crystal": 2.1}, "2 THz": {"by_the_defects": 39, "by_their_bonds_alone": 33, "in_the_pure_crystal": 3.9}, "3 THz": {"by_the_defects": 100, "by_their_bonds_alone": 94, "in_the_pure_crystal": 12}, "4 THz": {"by_the_defects": 56, "by_their_bonds_alone": 50, "in_the_pure_crystal": 30}, "6 THz": {"by_the_defects": 43, "by_their_bonds_alone": 33, "in_the_pure_crystal": 29}}}, "lowest_resonance": {"frequency_THz": 2.7}, "the_guest's_neighbours": [{"to": "1 N", "distance_Å": 1.44, "stretching_constant_eV_per_Å2": 28.0}, {"to": "1 Ga", "distance_Å": 1.81, "stretching_constant_eV_per_Å2": 15.9}, {"to": "1 Ga", "distance_Å": 1.95, "stretching_constant_eV_per_Å2": 7.1}, {"to": "1 N", "distance_Å": 2.44, "stretching_constant_eV_per_Å2": 4.3}], "principal_stiffnesses_against_moving_that_atom_alone_eV_per_Å2": {"O": [2.3, 18.2, 44.4]}}, "PBEsol": {"mean_conductivity_at_300_K_W_per_m_K": {"pure": 221, "1e17 per cm³": 220, "1e18 per cm³": 214, "1e19 per cm³": 177, "1e20 per cm³": 91.6, "1e21 per cm³": 28.7}, "defects_per_cm3_that_lower_it_by": {"a tenth": 3.8e+18, "half": 6.3e+19}, "with_1e20_defects_per_cm3": {"fall_at_300_K_percent": 59, "added_thermal_resistivity_at_300_K_m_K_per_kW": 6.4, "conductivity_at_300_K_with_part_of_the_scattering_W_per_m_K": {"the change of the bonds alone, as if the guest had no mass": 97.8}, "other_conductivities_W_per_m_K": {"across c, at 300 K": {"pure": 220, "with_defects": 94.4}, "along c, at 300 K": {"pure": 223, "with_defects": 86.0}, "at 200 K": {"pure": 367, "with_defects": 119}, "at 400 K": {"pure": 157, "with_defects": 75.5}, "at 600 K": {"pure": 97.0, "with_defects": 56.0}, "with boundaries that limit free paths to 20 nm, at 300 K": {"pure": 20.6, "with_defects": 16.5}, "with boundaries that limit free paths to 100 nm, at 300 K": {"pure": 58.6, "with_defects": 35.8}, "with boundaries that limit free paths to 1000 nm, at 300 K": {"pure": 138, "with_defects": 59.7}}, "below_which_half_of_the_heat_is_carried_by_relaxation_times_at_300_K": {"frequency_THz": {"pure": 3.4}, "free_path_nm": {"pure": 350}}, "mean_scattering_rates_of_phonons_at_300_K_per_ns": {"1 THz": {"by_the_defects": 0.61, "by_their_bonds_alone": 0.59, "in_the_pure_crystal": 1.3}, "1.5 THz": {"by_the_defects": 4.4, "by_their_bonds_alone": 4.0, "in_the_pure_crystal": 2.4}, "2 THz": {"by_the_defects": 25, "by_their_bonds_alone": 21, "in_the_pure_crystal": 4.1}, "3 THz": {"by_the_defects": 140, "by_their_bonds_alone": 88, "in_the_pure_crystal": 13}, "4 THz": {"by_the_defects": 52, "by_their_bonds_alone": 59, "in_the_pure_crystal": 33}, "6 THz": {"by_the_defects": 42, "by_their_bonds_alone": 30, "in_the_pure_crystal": 29}}}, "lowest_resonance": {"frequency_THz": 2.8}, "the_guest's_neighbours": [{"to": "1 N", "distance_Å": 1.45, "stretching_constant_eV_per_Å2": 23.3}, {"to": "1 Ga", "distance_Å": 1.81, "stretching_constant_eV_per_Å2": 15.3}, {"to": "1 Ga", "distance_Å": 1.97, "stretching_constant_eV_per_Å2": 6.8}, {"to": "1 N", "distance_Å": 2.42, "stretching_constant_eV_per_Å2": 3.9}], "principal_stiffnesses_against_moving_that_atom_alone_eV_per_Å2": {"O": [2.0, 17.0, 39.2]}}}, "agreement": "At 300 K, 1e20 of these defects per cm³ lower the mean conductivity by 60% in r²SCAN, 61% in HSE06 and 59% in PBEsol. So the methods agree closely on the added resistivity, whose largest value is 1.08 times the smallest. The lowest resonance is at 2.9 THz in r²SCAN, 2.7 THz in HSE06 and 2.8 THz in PBEsol.", "structure": {"host": {"cell_in_Å": {"r²SCAN": {"a": 3.189, "c": 5.193}, "HSE06": {"a": 3.184, "c": 5.18}, "PBEsol": {"a": 3.181, "c": 5.182}}, "sites_in_r²SCAN": [["Ga", "2b", 0.3333, 0.6667, 0.0], ["N", "2b", 0.3333, 0.6667, 0.3768]], "starting_structure": "a calculated one from the Materials Project"}, "the_guest's_place_in_r²SCAN_as_fractions_of_the_cell": [0.104, 0.553, 0.241], "nearby_atoms_in_r²SCAN_in_Å_from_the_guest_with_x_along_a_and_y_in_the_plane_of_a_and_b": [["O", 0.0, 0.0, 0.0], ["N", 0.67, 0.38, 1.24], ["Ga", 0.52, 0.3, -1.71], ["Ga", -1.15, -0.67, 1.42], ["N", -1.13, -0.66, -2.07], ["Ga", 2.25, -0.64, 1.44], ["Ga", 0.58, 2.26, 1.44], ["N", -2.67, 0.3, 0.71], ["N", -1.07, -2.47, 0.71], ["Ga", -2.62, 0.3, -1.26], ["Ga", -1.05, -2.43, -1.26], ["N", 2.18, -0.62, -1.97], ["N", 0.56, 2.19, -1.97], ["N", -1.03, 3.07, 0.71], ["N", 2.14, -2.43, 0.71], ["Ga", -1.03, 3.06, -1.25], ["Ga", 2.14, -2.43, -1.25]]}, "notes": {"on all the methods": ["These values are for this defect alone, spread at random, with no clusters or precipitates. The higher concentrations may be far more than the crystal can dissolve.", "Spin–orbit coupling is left out.", "In r²SCAN, the added resistivity at 1e20 per cm³ changes by 1.5% without the finest mesh of wavevectors, by relaxation times, and by 0.81% if the second neighbours' own force constants come from the strain alone.", "The pure crystal's own force constants and scattering rates were calculated once beforehand, in 599 core-hours, which the runs below leave out."], "on r²SCAN": ["The guest is held so loosely that it would move by 0.16 Å (root mean square) along its softest direction at 300 K, against 0.06 Å in the pure crystal. Harmonic force constants describe that poorly, so these values are rough."], "on PBEsol": ["The guest is held so loosely that it would move by 0.16 Å (root mean square) along its softest direction at 300 K, against 0.06 Å in the pure crystal. Harmonic force constants describe that poorly, so these values are rough."]}, "run_times": ["r²SCAN relaxation in VASP, 3 runs (73 to 193 atoms): 665 to 1,632 s each on 32 vCPUs (AMD EPYC, Intel Xeon).", "r²SCAN relaxation in VASP (73 atoms): 120 s on 16 vCPUs (Intel Xeon).", "r²SCAN force constants in VASP, 3 runs (73 atoms): 2,347 to 3,136 s each on 16 vCPUs (Intel Xeon).", "the change in the force constants, and the supercell's stability, 4 runs: 2 to 3 s each on 4 vCPUs (AMD EPYC).", "r²SCAN force constants in VASP, 7 runs (193 atoms): 2,350 to 5,352 s each on 32 vCPUs (AMD EPYC, Intel Xeon).", "the T-matrix, and the Boltzmann equation in phono3py, 3 runs: 159 to 190 s each on 16 vCPUs (AMD EPYC).", "the scattering's phase shifts, for any resonances, 3 runs: 60 to 89 s each on 16 vCPUs (Intel Xeon).", "HSE06 relaxation in VASP (73 atoms): 1,185 s on 32 vCPUs (AMD EPYC).", "HSE06 force constants in VASP, 7 runs (73 atoms): 1,397 to 2,083 s each on 32 vCPUs (AMD EPYC, Intel Xeon).", "PBEsol relaxation in VASP (73 atoms): 316 s on 16 vCPUs (AMD EPYC).", "PBEsol force constants in VASP (73 atoms): 2,107 s on 16 vCPUs (AMD EPYC)."]}